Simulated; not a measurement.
{"material": "amorphous Hf₆₂Nb₃₈ oxide", "nominal_atomic_percent": {"Hf": 19.44, "Nb": 11.91, "O": 68.65}, "how_its_cells_were_made": "The learned potential PET-MAD-S 1.6 cooled 6 melts of about 100 atoms (starting temperature 3900 to 4400 K) at 85 to 96 K/ps, with its pressure corrected to DFT's, to 45% of their starting temperature, and then to 300 K in a few ps. VASP, in r²SCAN+rVV10 without spin, then relaxed each glass's atoms and volume at 0 K. Springs kept the hot anions from pairing. So fast a quench leaves more disorder than a real glass has, and the composition may really crystallise or unmix.", "cell": "Number 3 of 6. One cell's values scatter about the glass's.", "atoms_in_the_cell": {"Hf": 20, "Nb": 12, "O": 70}, "structure": {"method": "A learned potential's quench, last relaxed in r²SCAN+rVV10 by our DFT code.", "cubic_cell_side_angstrom": 10.761, "positions_angstrom": {"Hf": [[8.56, 1.41, 4.73], [5.65, 7.88, 8.3], [0.32, 9.63, 6.06], [0.64, 2.3, 6.02], [0.11, 6.67, 10.66], [0.22, 9.88, 9.94], [0.46, 3.95, 8.57], [3.83, 5.31, 8.3], [8.03, 4.52, 1.23], [8.27, 0.63, 1.72], [7.78, 7.8, 0.33], [3.08, 0.78, 0.63], [5.81, 2.83, 10.29], [8.76, 5.01, 4.78], [2.92, 4.16, 0.56], [5.4, 2.19, 2.7], [1.62, 6.13, 2.9], [3.71, 7.8, 4.95], [0.9, 6.24, 6.0], [5.83, 10.51, 6.43]], "Nb": [[8.42, 7.73, 6.8], [10.54, 2.56, 1.39], [5.93, 10.38, 10.32], [8.8, 8.74, 3.78], [5.4, 3.06, 5.94], [3.13, 0.7, 4.56], [0.93, 9.2, 2.6], [7.38, 4.5, 8.02], [2.45, 8.14, 8.14], [2.93, 0.93, 8.08], [5.53, 5.52, 2.74], [9.15, 1.64, 9.32]], "O": [[8.86, 3.41, 8.27], [4.52, 4.38, 10.0], [5.22, 6.9, 3.91], [5.21, 3.87, 3.95], [6.05, 10.08, 8.4], [10.47, 5.67, 9.04], [9.96, 0.7, 0.28], [9.89, 1.49, 2.79], [9.88, 9.76, 2.36], [1.96, 0.41, 6.37], [10.34, 0.67, 5.36], [4.28, 9.81, 5.17], [10.54, 2.96, 10.19], [8.01, 7.98, 2.32], [6.01, 3.18, 8.0], [2.22, 2.57, 7.71], [2.06, 6.22, 7.67], [4.5, 1.3, 6.93], [7.8, 7.63, 8.59], [9.92, 4.14, 2.08], [8.48, 2.52, 0.74], [1.89, 0.6, 9.69], [2.19, 4.45, 9.46], [7.23, 4.36, 9.98], [7.61, 9.89, 0.48], [7.06, 3.99, 5.87], [7.56, 5.03, 3.23], [5.9, 5.87, 8.1], [10.6, 1.95, 7.82], [8.96, 6.12, 0.46], [8.31, 7.13, 4.84], [1.68, 10.31, 4.02], [10.69, 8.48, 4.33], [4.18, 7.35, 6.84], [0.9, 9.52, 8.03], [7.16, 1.17, 6.12], [10.35, 7.62, 6.83], [1.46, 8.05, 9.88], [6.42, 6.25, 1.26], [7.85, 10.4, 3.67], [7.26, 1.39, 9.5], [4.13, 2.55, 0.99], [2.5, 6.05, 4.79], [8.5, 5.69, 6.79], [5.03, 1.52, 4.64], [10.7, 5.69, 4.23], [2.51, 7.97, 3.15], [6.21, 1.09, 1.03], [6.55, 8.54, 6.46], [1.7, 2.52, 1.22], [7.36, 1.99, 3.18], [4.4, 1.24, 9.63], [9.73, 8.42, 10.52], [0.42, 7.45, 1.92], [3.65, 0.78, 2.71], [3.58, 9.65, 8.04], [9.46, 10.66, 8.77], [1.31, 5.33, 1.03], [4.13, 4.21, 6.52], [3.62, 5.32, 2.15], [2.25, 2.33, 4.7], [6.11, 3.74, 1.48], [9.57, 3.12, 5.07], [8.92, 9.42, 5.91], [1.5, 10.16, 1.1], [1.94, 8.27, 6.09], [0.55, 4.33, 6.55], [4.35, 10.02, 0.47], [5.99, 8.37, 10.27], [3.85, 7.16, 9.23]]}}, "density": {"method": "The volume that VASP's r²SCAN+rVV10 gave after the learned potential's quench.", "known_error": "It was 4% from the measured density (root mean square) in 45 oxide glasses and dense films.", "g_per_cm3": 7.74}, "thermal_conductivity": {"method": "Calculated by the harmonic theory of Allen and Feldman, in r²SCAN+rVV10 without spin, by our plane-wave PAW DFT code. That relaxed the cell's atoms again at its volume, to 0.003 eV/Å, and found its force constants by perturbation theory, at 500 eV and Γ. They were interpolated to 4×4×4 wavevectors, with the long-ranged forces of the Born charges. A mode's diffusivity sums its couplings to the others by the heat flux, and we gave that sum's delta function a Gaussian's standard deviation of 1.2 meV, which is four spacings of the lower half of the modes. The modes have Bose–Einstein statistics, and the structure is frozen at every temperature. Anharmonicity, the long free paths of sound waves, any electrons' heat and a film's interfaces are left out.", "known_error": "It usually reads low, and it failed its check on films. For about 55 bulk oxide glasses at room temperature, it gave a median 0.8 of the measured value, and 0.65 to 1.1 for eight in ten. About a quarter of those were measured as diffusivities, which we multiplied by our own heat capacities. For 19 oxide and nitride films the median was 0.8 too, but that range was 0.5 to 1.6, and it predicted the changes between one laboratory's films no better than assuming none. In–Zn and In–Ga–Zn oxides read 0.45 to 0.75, and no oxide of Hf or Zr could be checked. Other temperatures are nearly unchecked, and the cold values can be much lower still, as Si₃N₄'s was at 100 K.", "at_300_k_w_per_m_k": 0.856, "along_x_y_and_z_at_300_k_w_per_m_k": [0.871, 0.86, 0.836], "by_temperature_w_per_m_k": {"100 K": 0.394, "150 K": 0.56, "200 K": 0.69, "250 K": 0.786, "300 K": 0.856, "400 K": 0.944, "500 K": 0.994, "600 K": 1.02}}, "dielectric_response": {"method": "Perturbation theory in r²SCAN+rVV10 by our DFT code, on a shifted 2×2×2 mesh, with the ions' part from the harmonic modes at Γ. One soft mode can dominate that part in a cell.", "known_error": "These weren't themselves checked against measurements. In 356 oxide cells both constants were a median 2% above those of a method in VASP, whose static constant erred by about 25% against measured oxides. That one was 1.6 to 1.8 times too high for five of nine films with much La or Zr, and only 0.4 to 0.6 of the four highest measured constants, those of Nb₂O₅, SrTa₂O₆, LaLuO₃ and a bismuth borate.", "electronic_dielectric_constant": 4.77, "static_dielectric_constant": 25.2, "mean_born_charges_e": {"Hf": 5.26, "Nb": 5.96, "O": -2.52}}, "run_times": ["r²SCAN+rVV10 relaxation, perturbation theory with a field and Allen–Feldman sums in our DFT code (102 atoms): 779 s on 16 vCPUs (AMD EPYC)."]}